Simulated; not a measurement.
{"formula": "Sc4Hf3TiN8", "space_group": "R-3m", "property": "electric field gradients and quadrupole couplings", "method": {"name": "r²SCAN", "program": "dft", "known_error": "In our tests on 74 crystals, 83 quadrupole couplings of various elements lay typically 10% from the measured ones, and within 25% four times in five, though small ones can be far off."}, "notes": ["The gradients are for atoms at rest. Vzz is the tensor's principal value of largest size. A coupling is the size of eQVzz/h, for the isotope's tabulated quadrupole moment Q (Stone, IAEA, INDC(NDS)-0833, 2021). A site's number counts its element's sites in the structure's order.", "Spin–orbit coupling is left out, which can move the gradients at and beside Hf. In our tests it moved some heavy elements' by next to nothing, and Bi's in Bi₂Se₃ by over half."], "caution": "Some of these results are doubtful; see the notes after them.", "structure": {"cell": {"a": 6.321, "c": 15.545}, "sites": [["Sc", "3a", 0, 0, 0], ["Sc", "9e", 0.5, 0, 0], ["Hf", "9d", 0.5, 0, 0.5], ["Ti", "3b", 0, 0, 0.5], ["N", "6c", 0, 0, 0.2485], ["N", "18h", 0.1653, 0.8347, 0.5811]], "relaxed_in": "r²SCAN", "starting_structure": "a calculated one from the Alexandria database"}, "values": {"sites": {"Sc1": {"Vzz_1e21_V_per_m2": -0.02}, "Sc2": {"Vzz_1e21_V_per_m2": 0.15, "asymmetry": 0.91, "Vzz_axis": "towards a neighbouring N", "isotope": "45Sc", "quadrupole_coupling_size_MHz": 0.779, "highest_NQR_line_MHz": 0.152}, "Hf": {"Vzz_1e21_V_per_m2": 0.61, "asymmetry": 0.25, "isotope": "177Hf", "quadrupole_coupling_size_MHz": 49.9, "highest_NQR_line_MHz": 10.6}, "Ti": {"Vzz_1e21_V_per_m2": -0.35, "asymmetry": 0.0, "isotope": "49Ti", "quadrupole_coupling_size_MHz": 2.09, "highest_NQR_line_MHz": 0.448}, "N1": {"Vzz_1e21_V_per_m2": -0.02}, "N2": {"Vzz_1e21_V_per_m2": 0.71, "asymmetry": 0.01, "isotope": "14N", "quadrupole_coupling_size_MHz": 0.353, "highest_NQR_line_MHz": 0.266}}}, "ground_state": {"method": "r²SCAN", "program": "dft", "energy_above_hull_meV_per_atom": 16, "magnetic_order": "none"}, "notes_on_the_results": {"notes": ["At Sc2, a coarser mesh of k-points changes the gradient by 13%.", "At Hf, Ti, N1 and N2, a coarser mesh of k-points may change the gradient by up to a quarter, or by 0.04 × 10²¹ V/m² where it is small.", "At Sc1 the asymmetry comes out as 0.00, with Vzz along c, and 45Sc's coupling and highest NQR line as 0.101 and 0.022 MHz. Only Vzz is given as a value, and it shows only that the gradient is near zero, since in a metal so small a one may be mostly the k-mesh's noise.", "At N1 the asymmetry comes out as 0.00, and 14N's coupling and highest NQR line as 0.011 and 0.009 MHz. Only Vzz is given as a value, and it shows only that the gradient is near zero, since in a metal so small a one may be mostly the k-mesh's noise.", "Where the asymmetry is near 1, Vzz's sign and axis say little."]}, "run_times": {"this_property": ["r²SCAN single point with electric field gradients, 2 runs (16 atoms): 11 s (8×8×8 k-mesh) and 13 s (10×10×10 k-mesh) on 16 vCPUs (AMD EPYC)."]}}